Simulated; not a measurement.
{"material": "P6₃/mmc C(0001) on Fm-3m TiC(100)", "family": "joints between two conductors", "design": {"substrate": "TiC", "film": "C P6_3/mmc", "fit": 1}, "method": "One abrupt interface between two stoichiometric slabs in vacuum, at 0 K, with the film strained to the substrate. Indices are on the axes of each space group's standard setting. Each crystal was relaxed beforehand in r²SCAN+rVV10 in VASP. The learned potential PET-MAD ranked its faces and endings, and with D3 chose the arrangement, and but for magnetic metals and some other magnets set the film's thinning and inner displacements and each slab's far face, which DFT holds as they are. r²SCAN+rVV10 in our DFT code (PAW, 480 eV, dipole correction) relaxed up to 6 Å on each side of the interface, and the same atoms of each slab alone, for up to three pairs of endings. The values are those of the pair with the highest work of separation less the cost of its two cuts, which is the potential's less what the bare slabs gain in DFT.", "check_against_measurements": {"summary": "The works were compared with published values for 30 pairs. The 6 pairs of solid elements, whose values rest on estimated surface energies, were 0.27 J/m² off (root mean square), but the 24 of a metal on a carbide, nitride or boride, mostly measured as liquid drops and then raised by 28% (the median by which the solid metals' calculated surface energies exceed their liquids' measured surface tensions), were 1.3 J/m² too high on average, and their differences hardly beat predicting none (1.15 against 1.26 J/m²). The work functions of 41 faces, nearly all of elements, were 0.31 eV off, and 0.11 eV too low on average. Works between other compounds, and the distance, are unchecked. About a fifth of the library was added after this comparison: most of its magnets, ordered alloys and semimetals, every crystal of over 24 atoms, and those with Pr, Nd or a noble gas.", "properties": {"work of separation": {"bar": "missed, with an error in a change of 1.18 J/m², against a bar of 0.45 and 1.44 for predicting no change", "least_change_taken_as_resolved": "1.45 J/m²"}, "contact potential": {"bar": "missed, with an error in a change of 0.41 eV, against a bar of 0.30 and 0.82 for predicting no change", "least_change_taken_as_resolved": "0.45 eV"}}}, "warnings": ["Nothing tests how far the two crystals would react in time, or whether this interface could be grown. Other faces, endings or oxygen contents can give very different values."], "caution": "Some of these results are doubtful; see the notes after them.", "substrate": {"formula": "TiC", "space_group": "Fm-3m", "lattice_lengths_A": [4.326, 4.326, 4.326], "face": "(100)", "cells_in_the_ending": 1, "outer_planes_before_relaxing": "TiC, TiC at 2.2 Å", "on_the_relaxed_bare_face": "each element's outermost atom lies at a depth of 0.0 Å for C and 0.1 Å for Ti", "bare_work_function_eV": 4.6}, "film": {"formula": "C", "space_group": "P6_3/mmc", "lattice_lengths_A": [2.456, 2.456, 6.64], "face": "(0001)", "cells_in_the_ending": 1, "outer_planes_before_relaxing": "C₂, C₂ at 3.3 Å", "note": "The lattice lengths are the unstrained crystal's, and the bare levels the strained film's.", "bare_work_function_eV": 4.27}, "fit": "9 cells of C(0001) on 5 of TiC(100), with [1-100] along [001], in 46.8 Å² and 132 atoms; the film is strained by +1.7% and −2.1% in the plane and +0.1% along its normal", "values": {"work_of_separation_J_per_m2": 0.42, "shortest_distance_across_A": 3.5, "contact_potential_eV": -0.33}, "standard_errors": {"contact_potential_eV": 0.14}, "definitions": {"work_of_separation_J_per_m2": "The energy to part the interface into two relaxed slabs, with the film still strained.", "shortest_distance_across_A": "The shortest distance between an atom of the substrate and one of the film.", "contact_potential_eV": "The film's work function less the substrate's, on the bare faces that join.", "standard_errors": "Rough allowances for tied endings, a field in a slab, charge in r²SCAN's bands or a semimetal's gap on the k-mesh. They aren't statistical, and leave out the method's own error."}, "search": ["the learned potential PET-MAD, with D3's dispersion, relaxed 32 placings, and has a work of separation of 0.24 J/m² for this one", "TiC ends, before relaxing and in one cell of its face, in TiC, TiC at 2.2 Å", "C ends, before relaxing and in one cell of its face, in C₂, C₂ at 3.3 Å"], "other_endings": [], "bonding": "shortest distance across 3.50 Å (C–C, the film's atom first); contacts within 1.17 times their covalent radii and 0.7 Å of both atoms' shortest: none", "structure": {"cell_A": [[3.059, 3.059, 0.0], [-9.177, 6.118, 0.0], [0.0, 0.0, 38.4]], "symbols": "Ti C Ti C Ti C Ti C Ti C Ti C Ti C Ti C Ti C Ti C Ti C Ti C Ti C Ti C Ti C Ti C Ti C Ti C Ti C Ti C Ti C Ti C Ti C Ti C Ti C Ti C Ti C Ti C Ti C Ti C C C C C C C C C C C C C C C C C C C C C C C C C C C C C C C C C C C C C C C C C C C C C C C C C C C C C C C C C C C C C C C C C C C C C C C C C", "substrate_atoms": 60, "positions_from_the_learned_potential_A": [[-4.59, 7.65, 7.09], [-6.12, 6.12, 6.99], [-6.12, 6.12, 9.18], [-4.59, 7.65, 9.16], [-4.59, 7.65, 11.32], [-6.12, 6.12, 11.31], [-6.12, 6.12, 13.48], [-4.59, 7.65, 13.48], [-4.59, 7.65, 15.63], [-6.12, 6.11, 15.64], [-6.12, 6.12, 17.72], [-4.59, 7.65, 17.82], [-1.53, 4.59, 7.09], [-3.06, 3.06, 6.99], [-3.06, 3.06, 9.18], [-1.53, 4.59, 9.16], [-1.53, 4.59, 11.32], [-3.06, 3.06, 11.31], [-3.06, 3.06, 13.48], [-1.53, 4.59, 13.48], [-1.53, 4.59, 15.63], [-3.06, 3.06, 15.64], [-3.06, 3.06, 17.72], [-1.53, 4.59, 17.82], [-4.59, 4.59, 7.09], [-3.06, 6.12, 6.99], [-3.06, 6.12, 9.18], [-4.59, 4.59, 9.16], [-4.59, 4.59, 11.32], [-3.06, 6.12, 11.31], [-3.06, 6.12, 13.48], [-4.59, 4.59, 13.48], [-4.59, 4.59, 15.63], [-3.06, 6.11, 15.64], [-3.06, 6.12, 17.72], [-4.59, 4.59, 17.83], [1.53, 1.53, 7.09], [3.06, 3.06, 6.99], [-0.0, 0.0, 9.18], [1.53, 1.53, 9.16], [1.53, 1.53, 11.32], [-6.12, 9.18, 11.31], [-0.0, 0.0, 13.48], [-7.65, 7.65, 13.48], [-7.65, 7.65, 15.63], [-6.12, 9.17, 15.64], [-6.12, 9.17, 17.72], [1.53, 1.53, 17.82], [-1.53, 1.53, 7.09], [-0.0, 3.06, 6.99], [-0.0, 3.06, 9.18], [-1.53, 1.53, 9.16], [-1.53, 1.53, 11.32], [-0.0, 3.06, 11.31], [-0.0, 3.06, 13.48], [-1.53, 1.53, 13.48], [-1.53, 1.53, 15.63], [-0.0, 3.06, 15.64], [0.0, 3.06, 17.73], [-1.53, 1.53, 17.83], [-1.85, 2.84, 31.41], [-0.84, 3.86, 31.41], [-1.81, 2.9, 27.9], [-2.14, 4.27, 27.9], [-1.86, 2.86, 24.42], [-0.85, 3.88, 24.42], [-1.86, 2.89, 21.13], [-2.2, 4.26, 21.15], [-3.55, 4.54, 31.41], [-2.54, 5.56, 31.41], [-3.51, 4.6, 27.9], [-3.84, 5.97, 27.9], [-3.56, 4.56, 24.43], [-2.55, 5.58, 24.43], [-3.56, 4.59, 21.16], [-3.89, 5.96, 21.15], [-1.17, 5.22, 31.41], [-3.22, 3.18, 31.41], [-1.13, 5.28, 27.9], [-4.52, 3.59, 27.9], [-1.18, 5.24, 24.43], [-3.23, 3.2, 24.43], [-1.18, 5.27, 21.15], [-4.57, 3.58, 21.16], [-5.25, 6.24, 31.41], [-4.24, 7.26, 31.41], [-5.21, 6.3, 27.9], [-5.54, 7.66, 27.9], [-5.26, 6.26, 24.43], [-4.25, 7.28, 24.43], [-5.26, 6.29, 21.15], [-5.59, 7.65, 21.15], [-2.87, 6.92, 31.41], [-4.92, 4.88, 31.41], [-2.83, 6.98, 27.9], [-6.22, 5.29, 27.9], [-2.88, 6.94, 24.43], [-4.93, 4.9, 24.43], [-2.88, 6.97, 21.15], [-6.27, 5.27, 21.15], [-6.95, 7.94, 31.41], [-5.94, 8.96, 31.41], [-6.91, 8.0, 27.9], [1.94, 3.25, 27.9], [-6.96, 7.96, 24.43], [-5.95, 8.97, 24.43], [-6.96, 7.99, 21.15], [1.88, 3.24, 21.13], [-7.63, 5.56, 31.41], [-6.62, 6.58, 31.41], [-7.59, 5.62, 27.9], [-7.92, 6.99, 27.9], [-7.64, 5.58, 24.43], [-6.63, 6.6, 24.43], [-7.64, 5.61, 21.15], [-7.97, 6.97, 21.15], [0.53, 3.52, 31.41], [-1.52, 1.48, 31.41], [0.57, 3.58, 27.9], [-2.82, 1.89, 27.9], [0.52, 3.54, 24.41], [-1.53, 1.5, 24.41], [0.52, 3.57, 21.12], [0.18, 4.93, 21.13], [-0.15, 1.15, 31.41], [0.86, 2.16, 31.41], [-0.11, 1.2, 27.9], [-0.44, 2.57, 27.9], [-0.16, 1.16, 24.42], [0.85, 2.18, 24.42], [-0.16, 1.19, 21.13], [-0.5, 2.56, 21.12]], "relaxed_positions_A": [[-4.59, 7.65, 7.09], [-6.12, 6.12, 6.99], [-6.12, 6.12, 9.18], [-4.59, 7.65, 9.16], [-4.59, 7.65, 11.32], [-6.12, 6.12, 11.31], [-6.12, 6.12, 13.47], [-4.59, 7.65, 13.49], [-4.59, 7.65, 15.62], [-6.12, 6.12, 15.65], [-6.12, 6.12, 17.72], [-4.59, 7.65, 17.82], [-1.53, 4.59, 7.09], [-3.06, 3.06, 6.99], [-3.06, 3.06, 9.18], [-1.53, 4.59, 9.16], [-1.53, 4.59, 11.32], [-3.06, 3.06, 11.31], [-3.06, 3.06, 13.47], [-1.53, 4.59, 13.49], [-1.53, 4.59, 15.62], [-3.06, 3.06, 15.65], [-3.06, 3.06, 17.72], [-1.53, 4.59, 17.82], [-4.59, 4.59, 7.09], [-3.06, 6.12, 6.99], [-3.06, 6.12, 9.18], [-4.59, 4.59, 9.16], [-4.59, 4.59, 11.32], [-3.06, 6.12, 11.31], [-3.06, 6.12, 13.48], [-4.59, 4.59, 13.49], [-4.59, 4.59, 15.62], [-3.06, 6.12, 15.65], [-3.06, 6.12, 17.72], [-4.59, 4.59, 17.82], [1.53, 1.53, 7.09], [3.06, 3.06, 6.99], [-0.0, 0.0, 9.18], [1.53, 1.53, 9.16], [1.53, 1.53, 11.32], [-6.12, 9.18, 11.31], [-0.0, 0.0, 13.47], [-7.65, 7.65, 13.49], [-7.65, 7.65, 15.62], [-6.12, 9.18, 15.65], [-6.12, 9.18, 17.72], [1.53, 1.53, 17.82], [-1.53, 1.53, 7.09], [-0.0, 3.06, 6.99], [-0.0, 3.06, 9.18], [-1.53, 1.53, 9.16], [-1.53, 1.53, 11.32], [-0.0, 3.06, 11.31], [-0.0, 3.06, 13.48], [-1.53, 1.53, 13.49], [-1.53, 1.53, 15.62], [-0.0, 3.06, 15.65], [-0.0, 3.06, 17.72], [-1.53, 1.53, 17.82], [-1.9, 2.81, 31.44], [-0.88, 3.82, 31.44], [-1.85, 2.86, 27.92], [-2.19, 4.23, 27.92], [-1.81, 2.92, 24.58], [-0.79, 3.94, 24.58], [-1.86, 2.86, 21.23], [-2.19, 4.22, 21.25], [-3.6, 4.51, 31.44], [-2.58, 5.52, 31.44], [-3.55, 4.56, 27.92], [-3.89, 5.93, 27.92], [-3.51, 4.62, 24.58], [-2.49, 5.64, 24.58], [-3.56, 4.56, 21.24], [-3.89, 5.92, 21.22], [-1.22, 5.19, 31.44], [-3.26, 3.14, 31.44], [-1.17, 5.24, 27.92], [-4.57, 3.55, 27.92], [-1.13, 5.3, 24.58], [-3.17, 3.26, 24.58], [-1.18, 5.24, 21.25], [-4.57, 3.54, 21.24], [-5.29, 6.21, 31.44], [-4.28, 7.22, 31.44], [-5.25, 6.26, 27.92], [-5.58, 7.63, 27.92], [-5.21, 6.32, 24.58], [-4.19, 7.34, 24.58], [-5.26, 6.25, 21.22], [-5.6, 7.62, 21.24], [-2.92, 6.88, 31.44], [-4.96, 4.84, 31.44], [-2.87, 6.94, 27.92], [-6.26, 5.25, 27.92], [-2.83, 7.0, 24.58], [-4.87, 4.96, 24.58], [-2.88, 6.93, 21.22], [-6.28, 5.24, 21.22], [-6.99, 7.9, 31.44], [-5.98, 8.92, 31.44], [-6.95, 7.96, 27.92], [1.89, 3.21, 27.92], [-6.9, 8.02, 24.58], [-5.89, 9.04, 24.58], [-6.96, 7.95, 21.24], [1.88, 3.2, 21.22], [-7.67, 5.53, 31.44], [-6.66, 6.54, 31.44], [-7.63, 5.58, 27.92], [-7.96, 6.95, 27.92], [-7.59, 5.65, 24.58], [-6.57, 6.66, 24.58], [-7.64, 5.57, 21.24], [-7.97, 6.94, 21.24], [0.48, 3.49, 31.44], [-1.56, 1.44, 31.44], [0.53, 3.54, 27.92], [-2.87, 1.85, 27.92], [0.57, 3.61, 24.58], [-1.47, 1.56, 24.58], [0.52, 3.54, 21.21], [0.19, 4.9, 21.23], [-0.2, 1.11, 31.44], [0.82, 2.12, 31.44], [-0.15, 1.16, 27.92], [-0.49, 2.53, 27.92], [-0.11, 1.23, 24.58], [0.91, 2.24, 24.58], [-0.16, 1.15, 21.22], [-0.49, 2.52, 21.21]], "largest_force_eV_per_A": 0.135}, "notes_on_the_results": {"warnings": ["C has few states at its Fermi level, which its faces, strain or doping can therefore move, and it's calculated without spin–orbit coupling. On this k-mesh its slab shows a gap of 0.27 eV, within which that level is unsure, and the standard errors allow half of it."]}, "run_times": ["structure search with the learned potential PET-MAD and D3 (132 atoms): 521 s on 16 vCPUs (AMD EPYC).", "r²SCAN+rVV10 relaxation of a slab in our DFT code, 3 runs (60 to 132 atoms): 34 to 380 s each on 16 vCPUs (AMD EPYC, Intel Xeon).", "r²SCAN+rVV10 single point of a slab in our DFT code (132 atoms): 201 s on 60 vCPUs (AMD EPYC).", "r²SCAN+rVV10 single point of a slab in our DFT code, 2 runs (60 to 72 atoms): 76 to 138 s each on 16 vCPUs (AMD EPYC)."]}